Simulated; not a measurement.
{"defect": "interstitial O", "place": "8.2 Å into the Si from interface 2, Si(001) under SiO₂", "stack": "SiO₂ on Si(001) (model 2)", "series": ["interstitial O in a stack of SiO₂ on Si(001) (model 2), by its depth at interface 1, Si(001) under SiO₂"], "model": "The clean cell has 257 atoms and is 12.2 × 12.2 Å in the plane. It repeats 18 Å of Si and 12 Å of amorphous SiO₂, with no vacuum. In the plane the Si has r²SCAN's lattice constant (a = 5.444 Å). The film is one small, fully bonded network of about 2.2 g/cm³, which stands in for the glass. The channel's atoms with one, two and three bonds to O number 5, 4 and 3 at interface 1, and 3, 4 and 5 at interface 2. The cell is one of 48 networks that were annealed by switching bonds under a model of springs, with six H atoms on chosen sorts of site. The learned potential PET-MAD relaxed the lowest, and r²SCAN chose among eight for a low energy, a clean gap, a small field in the channel and a usual density. The cell was aged until 47 anneals and pushes with PET-MAD proposed nothing that r²SCAN put 0.01 eV lower. r²SCAN then relaxed its atoms and its period. A real interface has many local structures, and this is only one.", "method": "Plane-wave PAW DFT in our DFT code, with waves that fade out about a cutoff of 510 eV and end at 561, the one k-point (¼, ¼, ¼) and 0.01 eV of Gaussian smearing. The meta-GGA r²SCAN and the screened hybrid HSE06 each relaxed all the atoms, at a fixed lattice. The learned potential PET-MAD, which knows no charge, relaxed 68 starts near this site and proposed 24 forms. Rough neutral single points, and then the relaxed states' orbitals, suggested which charges could be stable with the Fermi level between about -0.2 and 1.4 eV on HSE06's scale below. No charge past ±4 was tried, nor past ±2 in a cell that differs from the clean one only by an O atom or an added H. r²SCAN relaxed the likeliest forms, and some that were built by rule, with the charge +1, 0 or −2. In each charge that it held, it also relaxed any new form among the lowest two that another learned potential found from those forms and 32 or more distortions. That search had two rounds, whose starts and forms are counted together, repeats included. The second had more and other distortions, and handed up to twice as many forms to r²SCAN. HSE06 relaxed the lowest of them and further starts, with the charge +1 or 0. Each charge's lowest state was then solved again, in every functional, with a free spin and a search for lower electronic states. A charge counts only if it stays at the defect. Its periodic images are removed by this study's own solution of Komsa and Pasquarello's model, with a Gaussian charge and a fitted dipole between layers of calculated permittivity, lined up at the far atoms. As a check, HSE06 relaxed each state again in a cell of twice the area, without that search. A layer's band edges are calculated apart, in the same functional on a k-mesh, and lined up by the potential at its inner atoms. They are the bulk material's, and lack a thin layer's confinement, though a monolayer's are those of the lone sheet. A crystal's have r²SCAN's shift from spin–orbit coupling, which nothing else has, and a glass's lie in the tails of its bands. No energy has vibrations or temperature.", "known_errors": "Against 10 measured levels of dangling bonds at Si and SiC under SiO₂, HSE06 was 0.58 eV off on average (28% of the gap). That failed our check, as it did no better between like cases than predicting no change. On Si its +1/0 levels were on average 0.31 eV too low (28%), and its 0/−1 levels 0.13 eV too high (12%). On SiC those of a C adatom over a second-layer C, which may not be the measured centre, were 2.01 eV too high (62%). Against 46 measured levels of main-group defects in bulk crystals, placed in the middle of such stacks' channels, HSE06 gave a value for 43, and was 0.13 eV off on average (7% of the gap). That missed our marks, but beat predicting no change between like cases. Against 24 measured levels of transition metals placed likewise, HSE06 was 0.18 eV off on average (13% of the gap). That passed our check. Against 9 measured levels in insulators, which are less surely assigned, HSE06 gave a value for 7, and was 0.54 eV off on average (8% of the insulator's calculated gap), mostly too low. That missed our marks, but beat predicting no change between like cases. Against 36 measured valence offsets at insulators, HSE06 was 0.73 eV off on average (36% of their size), mostly too low. That missed our marks, but beat predicting no change between like cases. HSE06's isotropic hyperfine couplings were a median of 22% from 9 measured ones. That missed our marks, but beat predicting no change between like cases. This stack's HSE06 barrier for holes from Si into amorphous SiO₂, as a mean over its interfaces, is 0.73 eV (16%) under the median of 4 laboratories' measurements. This stack's HSE06 barrier for electrons from the valence edge of Si into amorphous SiO₂, as a mean over its interfaces, is 0.51 eV (12%) under the median of 2 laboratories' measurements. A 4×4 k-mesh moved r²SCAN's formation energies of seven defects by up to 0.03 eV (about 1%) in a stack on Si that is 12 Å wide, and a Si vacancy's by 0.18 eV (about 5%) in one of 11 Å. The search for forms had one round unless the method says two, and it can miss a lower one, above all in a glass. After one round, a harder search put some charge over 0.1 eV lower in r²SCAN in 18 of 70 random defects, by 0.55 eV on average (19% of those formation energies) and up to 1.3. After two, a third round did so in 8 of 50 others, by 0.47 eV on average (23% of those formation energies) and up to 1.0. A state with fewer than two unpaired electrons had our DFT code's light search for lower electronic states, and its standard one lowered none of 180 such states. In 139 defects, VASP's r²SCAN levels on the same structures differed by 0.02 eV on average (0.8% of the first layer's HSE06 gap).", "notes": ["None of the other charges that were tried gave HSE06 a deep level in that range. This cell can't show a shallow level."], "conventions": "Edges, levels and orbitals count from each functional's own valence edge of Si, where that layer comes nearest to the defect. A formation energy has the Fermi level there, and exchanges atoms with O₂ molecules. Atoms keep their numbers in the clean stack. The near atoms' places count from the defect's centre, with z across the layers. Each is at its periodic image nearest that, so a bond may cross the cell's edge. An IAO charge is an atom's charge in our DFT code's intrinsic atomic orbitals.", "band_edges_eV": {"HSE06": {"Si": {"valence": 0.0, "conduction": 1.13}, "amorphous SiO₂": {"valence": -3.75, "conduction": 3.73}}, "HISS": {"Si": {"valence": 0.0, "conduction": 1.41}, "amorphous SiO₂": {"valence": -4.27, "conduction": 4.27}}, "TASK": {"Si": {"valence": 0.0, "conduction": 1.0}, "amorphous SiO₂": {"valence": -3.59, "conduction": 4.91}}, "r²SCAN": {"Si": {"valence": 0.0, "conduction": 0.76}, "amorphous SiO₂": {"valence": -3.16, "conduction": 3.2}}, "G₀W₀ from HSE06, in the bulk crystal, on HSE06's scale, with no like correction to the defect's levels": {"known_error": "G₀W₀'s edges aren't shown to be better than the hybrids'. It has no vertex terms or vibrations, its gap of Si is 1.41 eV, or 26% over the 1.12 measured at room temperature, and a start from r²SCAN made seven crystals' gaps 6 to 15% narrower.", "Si": {"valence": -0.55, "conduction": 0.86}}}, "lowest held charges as the Fermi level rises through the gap of Si": {"HSE06": ["0"], "HISS": ["0"], "TASK": ["0"], "r²SCAN": ["0"]}, "charge_states": [{"charge": "0", "formation_energy_eV": {"HSE06": -2.72, "HISS": -2.97, "r²SCAN": -2.89}, "in_HSE06": {"net_spin_moment_mu_B": 0, "atoms": [{"atom": "O258", "bonds_angstrom": {"Si62": 1.616, "Si54": 1.617}, "bond_angles_degrees": [160.9], "iao_charge": -0.92}, {"atom": "Si54", "bonds_angstrom": {"O258": 1.617, "Si42": 2.312, "Si65": 2.328, "Si45": 2.343}, "bond_angles_degrees": [99.3, 100.1, 109.5, 113.1, 114.6, 117.6], "iao_charge": 0.57, "iao_charge_in_the_clean_stack": 0.0}, {"atom": "Si62", "bonds_angstrom": {"O258": 1.616, "Si51": 2.325, "Si74": 2.329, "Si71": 2.34}, "bond_angles_degrees": [95.9, 104.4, 109.8, 114.4, 115.0, 115.0], "iao_charge": 0.57, "iao_charge_in_the_clean_stack": 0.0}], "new_bonds_angstrom": {"Si54–O258": 1.62, "Si62–O258": 1.62}, "broken_bonds_angstrom": {"Si54–Si62": 3.19}, "largest_move_of_a_host_atom_angstrom": {"within 5 Å": 0.41, "beyond": 0.14}, "included_correction_for_periodic_images_eV": 0.0, "near_atoms_angstrom": {"O258": [0.0, 0.0, 0.0], "Si62": [-1.11, -0.28, 1.14], "Si54": [1.37, 0.48, -0.71], "Si51": [-2.82, -0.85, -0.33], "Si42": [0.58, 2.3, -1.9], "Si45": [1.81, -1.41, -2.01], "Si74": [-0.26, -2.08, 2.35], "Si65": [2.93, 1.06, 0.91], "Si71": [-1.48, 1.66, 2.38], "Si31": [-1.35, 1.54, -3.01], "Si41": [-1.99, -2.59, -1.68], "Si34": [-0.2, -2.01, -3.13], "Si50": [-3.26, 1.0, -1.74], "Si55": [2.23, -3.21, -0.49], "Si64": [0.41, -3.83, 0.92], "Si52": [-0.11, 4.03, -0.43], "Si61": [-1.98, 3.43, 0.91]}}, "change of HSE06's formation energy in a cell of twice the area, eV": 0.0, "higher_forms_without_the_electronic_search": {"r²SCAN": [{"eV_higher": 0.11, "net_spin_moment_mu_B": 0, "new_bonds_angstrom": {"Si74–O258": 1.62, "Si85–O258": 1.62}, "broken_bonds_angstrom": {"Si74–Si85": 3.19}}, {"eV_higher": 0.15, "net_spin_moment_mu_B": 0, "new_bonds_angstrom": {"Si64–O258": 1.61, "Si74–O258": 1.61}, "broken_bonds_angstrom": {"Si64–Si74": 3.2}}, {"eV_higher": 0.2, "net_spin_moment_mu_B": 0, "new_bonds_angstrom": {"Si62–O258": 1.62, "Si74–O258": 1.61}, "broken_bonds_angstrom": {"Si62–Si74": 3.18}}]}}], "to_add_to_HSE06's_formation_energies_eV": {"with O from amorphous SiO₂ that is in equilibrium with the element Si": 4.29}, "charges_tried_and_not_held": {"HSE06": {"+1": "a hole lay in the stack's own filled states, wholly or in part"}, "r²SCAN": {"+1": "a hole lay in the stack's own filled states, wholly or in part"}}, "agreement_of_the_functionals": {"formation_energies_of_one_sign": "1 of 1"}, "run_times": ["r²SCAN relaxation in our DFT code, 9 runs (257 to 258 atoms): 65 to 287 s each on 16 vCPUs (AMD EPYC, Intel Xeon).", "search of the defect's forms with the learned potential PET-MAD, 2 runs (258 atoms): 468 to 500 s each on 16 vCPUs (AMD EPYC).", "r²SCAN single point with a search for lower states in our DFT code, 2 runs (257 to 258 atoms): 113 to 283 s each on 16 vCPUs (AMD EPYC, Intel Xeon).", "r²SCAN rough single points on the proposed forms in our DFT code, 4 runs (258 atoms): 87 to 144 s each on 16 vCPUs (AMD EPYC, AMD EPYC 9755).", "relaxations with a learned potential, and not DFT, 2 runs (258 atoms): 7 to 9 s each on one shared H100.", "HSE06 relaxation in our DFT code (257 atoms): 22 s on one H200.", "HSE06 single point with a search for lower states in our DFT code (257 atoms): 37 s on one H200.", "HSE06 relaxation in our DFT code (258 atoms): 499 s on 16 vCPUs (Intel Xeon).", "HSE06 relaxation in our DFT code, 2 runs (258 to 515 atoms): 28 to 38 s each on one H100.", "HSE06 single point with a search for lower states in our DFT code (258 atoms): 34 s on one H100.", "HISS single point with a search for lower states in our DFT code (258 atoms): 49 s on one H100.", "HISS single point with a search for lower states in our DFT code (257 atoms): 46 s on one H200.", "TASK single point with a search for lower states in our DFT code (258 atoms): 11 s on one H100.", "TASK single point with a search for lower states in our DFT code (257 atoms): 122 s on 16 vCPUs (AMD EPYC).", "HSE06 relaxation in our DFT code (514 atoms): 777 s on 60 vCPUs (Intel Xeon)."]}